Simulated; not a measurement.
{"material": "Cd on InGaAs₂(001)", "family": "semiconductors under one contact", "design": {"semiconductor": "InGaAs2", "face": "(001)", "contact": "Cd"}, "name": "Cd on InGaAs₂(001)", "semiconductor": "InGaAs2", "semiconductor_face": "(001)", "contact": "Cd", "contact_structure": "hcp", "contact_space_group": "P6_3/mmc", "spin": "none, so any magnetic order is left out", "terminating_element": null, "segregated_element": null, "method": "Periodic cells of alternating semiconductor and contact, each with two interfaces and its own orientation of the contact, which takes the strain. The learned potential PET-MAD chose each cell's endings and arrangement. Our DFT code then relaxed all but the semiconductor's middle in r²SCAN (PAW, 480 eV). A barrier joins r²SCAN's Fermi level to the bulk's HSE06 band edges through the electrostatic potential in that middle, with spin–orbit coupling in the valence edge. It and the interface energy are means of the cell's two interfaces. The interface energy is against the bulk semiconductor and the strained contact, whose strain energy is the learned potential's, at the chemical potentials given, which are in the middle of any range that is left free, and against the pure element for any added atoms. That with no reservoir has each cell at the potentials that favour it least, of those that the two crystals allow with the difference between the two mixed elements held as given. A relaxation has settled once its forces are under 0.12 eV/Å and the next step promises under 0.03 eV, or once they are under 0.35 eV/Å and two steps have gained under 0.03 eV.", "check_against_measurements": {"summary": "The calculated electron barriers were compared with 84 published values, for cleanly laid metals and a few silicides on 16 semiconductors, and their difference between two semiconductors under one contact was 0.42 eV off (root mean square), or 0.38 eV without two partly finished cases. Diamond, SiC, GaN and ZnO were then set aside, as their barriers had been 0.6 to 1.2 eV off in separate checks of changing the contact, and on the other eleven it was 0.30 eV off, against 0.58 eV for predicting none, with barriers that were 0.16 eV too low on average, and nearly 0.4 eV on ZnS, ZnTe and CdTe. The difference between two contacts on one III–V crystal was worse than predicting none, and so was that between two nitrides or other such compounds on Si or Ge. On Ge, counting a later comparison, six of the seven contacts that were calculated under 0.35 eV measure 0.49 to 0.60. The ordered alloys, InAs, GaSb, AlSb, AlP, BP, BAs, BeTe, CdSe, the polar faces of CdS, compound contacts on any of these but Si and Ge, hole barriers, interface energies and the effect of changing the face are unchecked.", "properties": {"electron barrier": {"bar": "missed, with an error in a change of 0.42 eV, against a bar of 0.40 and 1.50 for predicting no change, once two partly finished cases are counted", "least_change_taken_as_resolved": "0.45 eV"}}, "failed": {"a barrier's change between two contacts on one III–V crystal": "an error in a change of 0.22 eV, against a bar of 0.40 and 0.17 for predicting no change", "a barrier's change between two nitrides or other such compounds on Si or Ge": "an error in a change of 0.36 eV, against a bar of 0.40 and 0.26 for predicting no change"}}, "notes": ["arsenic's chemical potential is against its layers as r²SCAN relaxed them, which lie much further apart than in grey arsenic", "every interface is clean and at 0 K; the search lets the outer 3 to 4 Å of each crystal mix, which for a reactive metal can take up most or all of the contact, as that may be only 11 Å thick", "the search is short and can miss the lowest arrangement, and the barriers have no image lowering or band bending", "the k-mesh is shifted to leave out the zone's centre, so states at a band's very edge aren't sampled; a negative barrier means that the Fermi level lies in the band, and its size is rough", "VASP supplied the band edges' small steps from the k-mesh to the true extrema, and the spin–orbit shift", "the two mixed elements' chemical potentials differ as the energies of formation of InAs and GaAs do, or as nearly as the contact allows", "InGaAs₂ is an ordered crystal, which stands for the alloy with equal parts"], "caution": "Some of these results are doubtful; see the notes after them.", "electron_barrier_eV": 0.2, "hole_barrier_eV": 0.31, "hse06_band_gap_eV": 0.52, "interface_energy_J_per_m2": 0.56, "interface_energy_with_no_reservoir_J_per_m2": 0.64, "values_are": "means over the cells", "cells_without_a_result": 0, "barrier_standard_error_eV": 0.07, "barrier_standard_error_is": "from the 0.14 eV by which such a contact's cells usually scatter", "chemical_potentials_against_the_elements_eV": {"In": -0.36, "Ga": -0.49, "As": -0.36, "Cd": 0.0}, "cells": [{"contact_face": "(0001)", "contact_strains_percent": [-0.9, -4.7], "area_angstrom2": 86.3, "formula": "As40Cd67Ga20In17", "electron_barrier_eV": 0.19, "hole_barrier_eV": 0.33, "interface_energy_J_per_m2": 0.54, "k_mesh": [6, 2, 1], "largest_force_eV_per_angstrom": 0.051, "relaxation_settled": true, "thickest_mixed_layer_angstrom": 0.0, "contact_atoms": 67, "contact_atoms_over_3.6_angstrom_from_the_semiconductors": 51, "structure_from_the_learned_potential": {"lattice_angstrom": [[4.154, 4.154, 0.0], [-12.462, 8.308, 0.0], [2.903, -1.734, 40.663]], "species": ["Cd", "Cd", "Cd", "Cd", "Cd", "Cd", "Cd", "Cd", "Cd", "Cd", "Cd", "Cd", "Cd", "Cd", "Cd", "Cd", "Cd", "Cd", "Cd", "Cd", "Cd", "Cd", "Cd", "Cd", "In", "Cd", "As", "As", "As", "As", "As", "In", "Ga", "Ga", "Ga", "Ga", "Ga", "As", "As", "As", "As", "As", "In", "In", "In", "In", "In", "As", "As", "As", "As", "As", "Ga", "Ga", "Ga", "Ga", "Ga", "As", "As", "As", "As", "As", "In", "In", "In", "In", "In", "As", "As", "As", "As", "As", "Ga", "Ga", "Ga", "Ga", "Ga", "As", "As", "As", "As", "As", "In", "In", "In", "In", "In", "As", "As", "As", "As", "As", "Ga", "Ga", "Ga", "Ga", "Ga", "As", "As", "As", "As", "As", "Cd", "Cd", "Cd", "Cd", "Cd", "Cd", "Cd", "Cd", "Cd", "Cd", "Cd", "Cd", "Cd", "Cd", "Cd", "Cd", "Cd", "Cd", "Cd", "Cd", "Cd", "Cd", "Cd", "Cd", "Cd", "Cd", "Cd", "Cd", "Cd", "Cd", "Cd", "Cd", "Cd", "Cd", "Cd", "Cd", "Cd", "Cd", "Cd", "Cd", "Cd", "Cd"], "cartesian_positions_angstrom": [[-8.397, 6.983, -16.325], [-2.912, 5.776, -15.208], [-2.109, 3.043, -15.16], [-11.055, 7.803, -15.691], [-6.332, 9.089, -15.787], [0.728, 2.334, -15.427], [-4.189, 0.98, -15.05], [-9.034, 9.934, -16.093], [-1.351, 0.244, -15.358], [-5.076, 3.774, -15.108], [-3.946, 8.319, -14.403], [-3.86, 2.736, -12.497], [-9.039, 6.458, -12.902], [-6.19, 6.408, -14.475], [-0.249, 1.7, -12.472], [-12.036, 7.192, -12.694], [-7.005, 8.487, -12.508], [-9.887, 9.265, -13.0], [-1.405, 4.403, -12.284], [1.592, 4.039, -12.441], [-4.06, 5.901, -12.379], [-2.096, 2.055, -10.231], [-10.38, 10.45, -10.243], [-6.504, 4.307, -12.008], [-6.158, 9.846, -10.126], [-6.192, 6.67, -10.314], [-4.229, 6.262, -8.613], [0.026, 6.235, -8.632], [-8.217, 6.23, -8.69], [-0.007, 2.08, -8.703], [-8.295, 10.387, -8.716], [-2.11, 6.276, -10.108], [-8.345, 8.318, -7.308], [-4.156, 4.169, -7.264], [-4.126, 8.33, -7.258], [0.019, 0.02, -7.322], [0.004, 4.121, -7.287], [-10.391, 8.308, -5.925], [-6.219, 4.156, -5.902], [-6.242, 8.312, -5.935], [2.091, 4.147, -5.937], [-2.068, 4.155, -5.92], [-6.231, 10.385, -4.323], [-2.077, 6.231, -4.323], [-6.231, 6.231, -4.323], [-10.385, 10.385, -4.323], [-2.077, 2.077, -4.323], [-8.308, 6.231, -2.726], [0.0, 6.231, -2.726], [-4.154, 6.231, -2.726], [-8.308, 10.385, -2.726], [0.0, 2.077, -2.726], [-8.308, 8.308, -1.363], [-4.154, 4.154, -1.363], [-4.154, 8.308, -1.363], [0.0, 0.0, -1.363], [0.0, 4.154, -1.363], [-10.385, 8.308, 0.0], [-6.231, 4.154, 0.0], [-6.231, 8.308, 0.0], [2.077, 4.154, 0.0], [-2.077, 4.154, 0.0], [-6.231, 10.385, 1.597], [-2.077, 6.231, 1.597], [-6.231, 6.231, 1.597], [-10.385, 10.385, 1.597], [-2.077, 2.077, 1.597], [-8.308, 6.231, 3.195], [0.0, 6.231, 3.195], [-4.154, 6.231, 3.195], [-8.308, 10.385, 3.195], [0.0, 2.077, 3.195], [-8.308, 8.308, 4.557], [-4.154, 4.154, 4.557], [-4.154, 8.308, 4.557], [0.0, 0.0, 4.557], [0.0, 4.154, 4.557], [-10.384, 8.304, 5.924], [-6.233, 4.156, 5.925], [-6.229, 8.298, 5.927], [2.078, 4.158, 5.925], [-2.078, 4.15, 5.922], [-2.097, 6.23, 7.513], [-2.061, 2.082, 7.53], [-6.252, 6.225, 7.54], [-6.228, 10.375, 7.525], [-10.385, 10.385, 7.519], [-0.014, 6.238, 9.103], [-4.161, 6.235, 9.135], [-8.306, 10.359, 9.11], [-8.32, 6.222, 9.151], [0.01, 2.064, 9.134], [-4.169, 4.145, 10.468], [0.1, 4.173, 10.454], [-4.212, 8.297, 10.523], [-8.274, 12.412, 10.488], [-8.328, 8.309, 10.517], [-2.046, 4.168, 11.859], [-6.244, 4.156, 11.91], [2.128, 4.207, 11.855], [-6.275, 8.299, 11.918], [-10.389, 8.304, 11.905], [-1.323, 2.061, 13.34], [-2.255, 6.212, 13.491], [-6.274, 10.384, 13.422], [1.84, 2.123, 13.309], [-6.469, 6.248, 13.459], [-3.955, 3.642, 13.753], [-3.768, 7.824, 15.574], [0.233, 1.849, 15.682], [-6.556, 8.617, 15.962], [-2.932, 4.977, 16.167], [-7.324, 11.466, 16.096], [2.324, 3.939, 15.684], [-0.182, 4.299, 17.229], [-8.612, 6.545, 15.766], [-0.874, 6.978, 16.204], [-2.272, 2.266, 17.181], [-9.366, 9.378, 16.014], [-5.849, 5.742, 16.265], [-4.625, 4.664, 18.764], [-2.015, 4.106, 20.028], [-2.599, 6.768, 18.711], [0.081, 6.144, 19.885], [-1.216, 1.258, 20.002], [-11.172, 9.149, 18.542], [-8.292, 8.291, 19.046], [0.858, 3.307, 20.066], [-8.987, 11.1, 18.943], [-6.179, 10.398, 18.96], [-7.537, 5.474, 18.842], [-5.43, 7.563, 18.794], [-6.741, 6.787, 21.744], [-3.886, 6.044, 21.591], [-4.638, 8.861, 21.847], [-1.81, 8.073, 21.488], [-3.459, 3.498, 23.096], [-0.642, 2.744, 22.722], [-10.223, 10.295, 22.647], [-1.432, 5.637, 23.212], [1.424, 4.832, 22.704], [-8.162, 12.366, 22.619], [-9.552, 7.526, 22.04], [-7.502, 9.648, 21.806]]}, "structure_relaxed_in_r2scan": {"lattice_angstrom": [[4.154, 4.154, 0.0], [-12.462, 8.308, 0.0], [3.016, -1.52, 41.063]], "species": ["Cd", "Cd", "Cd", "Cd", "Cd", "Cd", "Cd", "Cd", "Cd", "Cd", "Cd", "Cd", "Cd", "Cd", "Cd", "Cd", "Cd", "Cd", "Cd", "Cd", "Cd", "Cd", "Cd", "Cd", "In", "Cd", "As", "As", "As", "As", "As", "In", "Ga", "Ga", "Ga", "Ga", "Ga", "As", "As", "As", "As", "As", "In", "In", "In", "In", "In", "As", "As", "As", "As", "As", "Ga", "Ga", "Ga", "Ga", "Ga", "As", "As", "As", "As", "As", "In", "In", "In", "In", "In", "As", "As", "As", "As", "As", "Ga", "Ga", "Ga", "Ga", "Ga", "As", "As", "As", "As", "As", "In", "In", "In", "In", "In", "As", "As", "As", "As", "As", "Ga", "Ga", "Ga", "Ga", "Ga", "As", "As", "As", "As", "As", "Cd", "Cd", "Cd", "Cd", "Cd", "Cd", "Cd", "Cd", "Cd", "Cd", "Cd", "Cd", "Cd", "Cd", "Cd", "Cd", "Cd", "Cd", "Cd", "Cd", "Cd", "Cd", "Cd", "Cd", "Cd", "Cd", "Cd", "Cd", "Cd", "Cd", "Cd", "Cd", "Cd", "Cd", "Cd", "Cd", "Cd", "Cd", "Cd", "Cd", "Cd", "Cd"], "cartesian_positions_angstrom": [[-8.349, 6.995, -16.49], [-3.01, 5.746, -15.32], [-2.191, 2.974, -15.317], [-11.004, 7.793, -15.687], [-6.32, 9.113, -16.035], [0.683, 2.276, -15.653], [-4.268, 0.868, -14.883], [-9.069, 9.964, -16.511], [-1.366, 0.135, -15.28], [-5.086, 3.687, -15.225], [-3.824, 8.45, -14.71], [-3.985, 2.741, -12.425], [-8.958, 6.301, -12.861], [-5.974, 6.46, -14.82], [-0.104, 1.633, -12.198], [-12.033, 7.075, -12.906], [-6.854, 8.309, -12.558], [-9.826, 9.053, -12.857], [-1.448, 4.318, -12.179], [1.645, 4.081, -12.438], [-4.2, 5.93, -12.346], [-2.118, 2.124, -10.185], [-10.361, 10.406, -10.196], [-6.705, 4.376, -12.081], [-6.157, 9.682, -10.09], [-6.204, 6.568, -10.232], [-4.193, 6.262, -8.583], [-0.01, 6.262, -8.623], [-8.26, 6.241, -8.647], [-0.008, 2.094, -8.666], [-8.268, 10.391, -8.694], [-2.125, 6.375, -10.158], [-8.355, 8.329, -7.289], [-4.151, 4.173, -7.253], [-4.122, 8.346, -7.241], [0.014, 0.026, -7.312], [-0.005, 4.142, -7.282], [-10.403, 8.312, -5.913], [-6.215, 4.159, -5.89], [-6.246, 8.312, -5.929], [2.086, 4.154, -5.938], [-2.072, 4.156, -5.911], [-6.231, 10.385, -4.323], [-2.077, 6.231, -4.323], [-6.231, 6.231, -4.323], [-10.385, 10.385, -4.323], [-2.077, 2.077, -4.323], [-8.308, 6.231, -2.726], [0.0, 6.231, -2.726], [-4.154, 6.231, -2.726], [-8.308, 10.385, -2.726], [0.0, 2.077, -2.726], [-8.308, 8.308, -1.363], [-4.154, 4.154, -1.363], [-4.154, 8.308, -1.363], [0.0, 0.0, -1.363], [0.0, 4.154, -1.363], [-10.385, 8.308, 0.0], [-6.231, 4.154, 0.0], [-6.231, 8.308, 0.0], [2.077, 4.154, 0.0], [-2.077, 4.154, 0.0], [-6.231, 10.385, 1.597], [-2.077, 6.231, 1.597], [-6.231, 6.231, 1.597], [-10.385, 10.385, 1.597], [-2.077, 2.077, 1.597], [-8.308, 6.231, 3.195], [0.0, 6.231, 3.195], [-4.154, 6.231, 3.195], [-8.308, 10.385, 3.195], [0.0, 2.077, 3.195], [-8.308, 8.308, 4.557], [-4.154, 4.154, 4.557], [-4.154, 8.308, 4.557], [0.0, 0.0, 4.557], [0.0, 4.154, 4.557], [-10.385, 8.292, 5.916], [-6.234, 4.156, 5.916], [-6.23, 8.287, 5.914], [2.079, 4.146, 5.912], [-2.079, 4.149, 5.912], [-2.104, 6.227, 7.499], [-2.053, 2.07, 7.501], [-6.251, 6.22, 7.53], [-6.217, 10.358, 7.507], [-10.377, 10.373, 7.502], [-0.005, 6.221, 9.064], [-4.165, 6.219, 9.119], [-8.296, 10.327, 9.081], [-8.319, 6.196, 9.138], [0.014, 2.043, 9.106], [-4.157, 4.121, 10.433], [0.109, 4.158, 10.405], [-4.208, 8.274, 10.513], [-8.265, 12.386, 10.437], [-8.326, 8.279, 10.493], [-2.04, 4.163, 11.796], [-6.22, 4.084, 11.864], [2.136, 4.148, 11.781], [-6.281, 8.259, 11.884], [-10.396, 8.267, 11.858], [-1.293, 2.014, 13.233], [-2.255, 6.159, 13.478], [-6.267, 10.344, 13.394], [1.848, 2.078, 13.293], [-6.396, 6.175, 13.402], [-3.851, 3.431, 13.716], [-3.863, 7.906, 15.178], [0.165, 1.966, 15.689], [-6.573, 8.694, 16.034], [-3.025, 5.081, 16.123], [-7.35, 11.526, 16.164], [2.265, 4.063, 15.442], [-0.231, 4.38, 17.316], [-8.619, 6.637, 15.6], [-0.894, 7.033, 16.187], [-2.291, 2.301, 17.266], [-9.408, 9.459, 15.988], [-5.915, 5.766, 16.263], [-4.6, 4.667, 18.751], [-1.982, 4.123, 20.144], [-2.531, 6.748, 18.776], [0.143, 6.173, 19.958], [-1.152, 1.231, 20.237], [-11.19, 9.193, 18.551], [-8.299, 8.255, 19.201], [0.904, 3.317, 20.246], [-8.969, 11.096, 19.028], [-6.16, 10.352, 18.807], [-7.49, 5.458, 18.903], [-5.379, 7.553, 18.609], [-6.755, 6.84, 21.97], [-3.91, 6.074, 21.557], [-4.692, 8.947, 21.69], [-1.824, 8.135, 21.656], [-3.462, 3.556, 23.224], [-0.658, 2.816, 22.886], [-10.226, 10.332, 22.913], [-1.421, 5.687, 23.267], [1.456, 4.861, 23.028], [-8.152, 12.366, 23.071], [-9.576, 7.573, 22.254], [-7.59, 9.81, 21.64]]}}, {"contact_face": "(0001)", "contact_strains_percent": [2.8, -5.5], "area_angstrom2": 103.5, "formula": "As47Cd62Ga24In21", "electron_barrier_eV": 0.22, "hole_barrier_eV": 0.29, "interface_energy_J_per_m2": 0.55, "k_mesh": [4, 2, 1], "largest_force_eV_per_angstrom": 0.041, "relaxation_settled": true, "thickest_mixed_layer_angstrom": 0.4, "contact_atoms": 62, "contact_atoms_over_3.6_angstrom_from_the_semiconductors": 43, "structure_from_the_learned_potential": {"lattice_angstrom": [[4.154, 4.154, 0.0], [-12.462, 12.462, 0.0], [1.77, 2.508, 36.563]], "species": ["Cd", "Cd", "Cd", "Cd", "Cd", "Cd", "Cd", "Cd", "Cd", "Cd", "Cd", "Cd", "Cd", "Cd", "Cd", "Cd", "Cd", "Cd", "Cd", "Cd", "Cd", "Cd", "Cd", "Cd", "Cd", "Cd", "As", "As", "As", "As", "As", "Cd", "In", "In", "In", "Ga", "Ga", "Ga", "Ga", "Ga", "Ga", "As", "As", "As", "As", "As", "As", "In", "In", "In", "In", "In", "In", "As", "As", "As", "As", "As", "As", "Ga", "Ga", "Ga", "Ga", "Ga", "Ga", "As", "As", "As", "As", "As", "As", "In", "In", "In", "In", "In", "In", "As", "As", "As", "As", "As", "As", "Ga", "Ga", "Ga", "Ga", "Ga", "Ga", "As", "As", "As", "As", "As", "As", "In", "In", "In", "In", "In", "In", "As", "As", "As", "As", "As", "As", "Ga", "Ga", "Ga", "Ga", "Ga", "Ga", "As", "As", "As", "As", "As", "As", "Cd", "Cd", "Cd", "Cd", "Cd", "Cd", "Cd", "Cd", "Cd", "Cd", "Cd", "Cd", "Cd", "Cd", "Cd", "Cd", "Cd", "Cd", "Cd", "Cd", "Cd", "Cd", "Cd", "Cd", "Cd", "Cd", "Cd", "Cd", "Cd", "Cd", "Cd", "Cd", "Cd", "Cd", "Cd"], "cartesian_positions_angstrom": [[-3.85, 6.018, -14.207], [-7.322, 9.738, -13.308], [1.004, 3.43, -14.976], [0.756, 7.216, -14.579], [-1.874, 8.271, -15.364], [-7.977, 12.436, -14.535], [-10.761, 13.088, -15.272], [-8.751, 15.128, -13.76], [3.071, 5.501, -14.792], [-5.187, 11.689, -15.004], [-5.85, 14.509, -14.718], [-2.524, 11.015, -14.118], [-1.349, 5.146, -15.465], [-4.58, 8.916, -14.336], [0.533, 8.658, -11.461], [-3.625, 11.812, -11.195], [1.522, 4.24, -12.156], [4.395, 4.802, -11.878], [-6.314, 12.422, -12.121], [-1.173, 3.35, -12.614], [-10.362, 14.58, -10.164], [-2.341, 9.05, -11.928], [-1.127, 6.284, -12.558], [-9.403, 12.492, -12.054], [-5.968, 10.021, -10.292], [-4.824, 7.523, -11.573], [-0.248, 6.121, -8.608], [-8.22, 14.56, -8.71], [-0.059, 2.054, -8.647], [-8.086, 10.413, -8.708], [-3.707, 10.514, -8.685], [-2.438, 6.85, -9.914], [-5.079, 6.08, -8.788], [1.909, 6.282, -10.124], [-6.081, 14.557, -10.269], [-8.218, 8.393, -7.272], [-8.228, 12.48, -7.319], [-4.238, 4.001, -7.262], [-4.111, 8.345, -7.436], [0.012, -0.021, -7.287], [-0.061, 4.077, -7.244], [-6.167, 12.467, -5.934], [-10.343, 12.467, -5.947], [-2.139, 8.29, -5.909], [-6.144, 8.332, -5.937], [2.064, 4.145, -5.93], [-2.155, 4.15, -5.927], [-6.231, 10.385, -4.323], [-10.385, 10.385, -4.323], [-2.077, 6.231, -4.323], [-6.231, 6.231, -4.323], [2.077, 2.077, -4.323], [-2.077, 2.077, -4.323], [-4.154, 10.385, -2.726], [-8.308, 10.385, -2.726], [0.0, 6.231, -2.726], [-4.154, 6.231, -2.726], [-8.308, 14.54, -2.726], [0.0, 2.077, -2.726], [-8.308, 8.308, -1.363], [-8.308, 12.462, -1.363], [-4.154, 4.154, -1.363], [-4.154, 8.308, -1.363], [0.0, 0.0, -1.363], [0.0, 4.154, -1.363], [-6.231, 12.462, 0.0], [-10.385, 12.462, 0.0], [-2.077, 8.308, 0.0], [-6.231, 8.308, 0.0], [2.077, 4.154, 0.0], [-2.077, 4.154, 0.0], [-6.231, 10.385, 1.597], [-10.385, 10.385, 1.597], [-2.077, 6.231, 1.597], [-6.231, 6.231, 1.597], [2.077, 2.077, 1.597], [-2.077, 2.077, 1.597], [-4.154, 10.385, 3.195], [-8.308, 10.385, 3.195], [0.0, 6.231, 3.195], [-4.154, 6.231, 3.195], [-8.308, 14.54, 3.195], [0.0, 2.077, 3.195], [-8.308, 8.308, 4.557], [-8.308, 12.462, 4.557], [-4.154, 4.154, 4.557], [-4.154, 8.308, 4.557], [0.0, 0.0, 4.557], [0.0, 4.154, 4.557], [-6.23, 12.465, 5.922], [-10.386, 12.462, 5.928], [-2.074, 8.299, 5.925], [-6.234, 8.29, 5.919], [2.078, 4.151, 5.922], [-2.075, 4.153, 5.923], [-6.233, 10.375, 7.498], [-6.254, 14.538, 7.531], [2.058, 6.229, 7.522], [-6.22, 6.219, 7.532], [2.084, 2.08, 7.53], [-2.062, 6.225, 7.537], [-8.306, 10.392, 9.104], [-0.008, 2.077, 9.103], [-4.169, 10.339, 9.106], [0.006, 6.24, 9.15], [-4.143, 6.21, 9.132], [-8.312, 14.548, 9.16], [-8.296, 8.285, 10.4], [-8.39, 12.443, 10.504], [-0.003, 0.044, 10.512], [-4.089, 8.273, 10.509], [-0.012, 4.132, 10.484], [-4.137, 4.162, 10.547], [-6.21, 12.546, 11.83], [2.062, 4.111, 11.846], [-6.256, 8.183, 11.797], [-2.052, 8.286, 11.939], [-10.414, 12.469, 11.944], [-2.044, 4.198, 11.903], [-6.642, 14.595, 13.474], [1.873, 6.213, 13.278], [-6.345, 10.343, 13.167], [-10.074, 14.55, 13.432], [-6.159, 6.176, 13.498], [-2.05, 6.23, 13.511], [-8.469, 8.255, 13.963], [-8.55, 16.097, 15.454], [1.091, 4.388, 15.579], [-8.109, 13.035, 15.439], [-4.115, 6.428, 15.543], [-4.681, 9.489, 15.452], [0.387, 7.488, 15.421], [-1.037, 2.428, 16.043], [-2.124, 8.508, 16.367], [-7.501, 10.224, 15.892], [-10.173, 11.051, 16.601], [-1.539, 5.338, 16.38], [-5.464, 12.212, 16.815], [-6.749, 7.331, 16.311], [-10.753, 13.973, 16.36], [1.371, 2.946, 19.008], [3.52, 4.963, 18.567], [0.761, 5.864, 18.463], [-1.89, 6.909, 19.219], [-1.354, 3.835, 19.276], [0.212, 8.987, 18.232], [-2.365, 9.882, 19.405], [-5.15, 10.63, 19.669], [-4.47, 7.974, 18.333], [-7.24, 8.577, 18.937], [-5.845, 13.598, 19.497], [-8.422, 14.454, 18.328], [-7.836, 11.53, 18.675], [-10.477, 12.502, 19.55]]}, "structure_relaxed_in_r2scan": {"lattice_angstrom": [[4.154, 4.154, 0.0], [-12.462, 12.462, 0.0], [1.832, 2.43, 36.706]], "species": ["Cd", "Cd", "Cd", "Cd", "Cd", "Cd", "Cd", "Cd", "Cd", "Cd", "Cd", "Cd", "Cd", "Cd", "Cd", "Cd", "Cd", "Cd", "Cd", "Cd", "Cd", "Cd", "Cd", "Cd", "Cd", "Cd", "As", "As", "As", "As", "As", "Cd", "In", "In", "In", "Ga", "Ga", "Ga", "Ga", "Ga", "Ga", "As", "As", "As", "As", "As", "As", "In", "In", "In", "In", "In", "In", "As", "As", "As", "As", "As", "As", "Ga", "Ga", "Ga", "Ga", "Ga", "Ga", "As", "As", "As", "As", "As", "As", "In", "In", "In", "In", "In", "In", "As", "As", "As", "As", "As", "As", "Ga", "Ga", "Ga", "Ga", "Ga", "Ga", "As", "As", "As", "As", "As", "As", "In", "In", "In", "In", "In", "In", "As", "As", "As", "As", "As", "As", "Ga", "Ga", "Ga", "Ga", "Ga", "Ga", "As", "As", "As", "As", "As", "As", "Cd", "Cd", "Cd", "Cd", "Cd", "Cd", "Cd", "Cd", "Cd", "Cd", "Cd", "Cd", "Cd", "Cd", "Cd", "Cd", "Cd", "Cd", "Cd", "Cd", "Cd", "Cd", "Cd", "Cd", "Cd", "Cd", "Cd", "Cd", "Cd", "Cd", "Cd", "Cd", "Cd", "Cd", "Cd"], "cartesian_positions_angstrom": [[-3.947, 6.014, -14.425], [-7.256, 9.772, -13.319], [0.982, 3.645, -14.98], [0.71, 7.225, -14.61], [-1.957, 8.254, -15.54], [-8.009, 12.48, -14.514], [-10.717, 13.256, -15.407], [-8.654, 15.313, -14.101], [3.09, 5.686, -14.904], [-5.228, 11.674, -15.118], [-5.805, 14.548, -14.853], [-2.632, 10.9, -14.028], [-1.421, 5.118, -15.669], [-4.721, 8.847, -14.633], [0.519, 8.48, -11.637], [-3.602, 11.926, -11.168], [1.784, 3.991, -12.152], [4.618, 4.728, -11.934], [-6.194, 12.505, -12.229], [-1.019, 3.406, -12.549], [-10.418, 14.62, -9.967], [-2.429, 9.129, -11.56], [-1.369, 6.347, -12.763], [-9.084, 12.836, -11.85], [-5.976, 10.169, -10.383], [-4.796, 7.444, -11.66], [-0.203, 6.082, -8.601], [-8.178, 14.555, -8.662], [-0.143, 2.018, -8.595], [-8.083, 10.423, -8.702], [-3.66, 10.51, -8.688], [-2.37, 6.522, -9.988], [-5.023, 6.161, -8.728], [1.902, 6.131, -10.217], [-6.072, 14.657, -10.33], [-8.206, 8.388, -7.282], [-8.215, 12.472, -7.311], [-4.25, 4.022, -7.316], [-4.147, 8.38, -7.406], [0.006, -0.034, -7.242], [-0.088, 4.053, -7.216], [-6.154, 12.463, -5.937], [-10.332, 12.465, -5.94], [-2.144, 8.282, -5.913], [-6.164, 8.345, -5.905], [2.044, 4.139, -5.919], [-2.183, 4.149, -5.919], [-6.231, 10.385, -4.323], [-10.385, 10.385, -4.323], [-2.077, 6.231, -4.323], [-6.231, 6.231, -4.323], [2.077, 2.077, -4.323], [-2.077, 2.077, -4.323], [-4.154, 10.385, -2.726], [-8.308, 10.385, -2.726], [0.0, 6.231, -2.726], [-4.154, 6.231, -2.726], [-8.308, 14.54, -2.726], [0.0, 2.077, -2.726], [-8.308, 8.308, -1.363], [-8.308, 12.462, -1.363], [-4.154, 4.154, -1.363], [-4.154, 8.308, -1.363], [0.0, 0.0, -1.363], [0.0, 4.154, -1.363], [-6.231, 12.462, 0.0], [-10.385, 12.462, 0.0], [-2.077, 8.308, 0.0], [-6.231, 8.308, 0.0], [2.077, 4.154, 0.0], [-2.077, 4.154, 0.0], [-6.231, 10.385, 1.597], [-10.385, 10.385, 1.597], [-2.077, 6.231, 1.597], [-6.231, 6.231, 1.597], [2.077, 2.077, 1.597], [-2.077, 2.077, 1.597], [-4.154, 10.385, 3.195], [-8.308, 10.385, 3.195], [0.0, 6.231, 3.195], [-4.154, 6.231, 3.195], [-8.308, 14.54, 3.195], [0.0, 2.077, 3.195], [-8.308, 8.308, 4.557], [-8.308, 12.462, 4.557], [-4.154, 4.154, 4.557], [-4.154, 8.308, 4.557], [0.0, 0.0, 4.557], [0.0, 4.154, 4.557], [-6.231, 12.477, 5.917], [-10.385, 12.466, 5.924], [-2.076, 8.305, 5.92], [-6.236, 8.302, 5.911], [2.078, 4.149, 5.918], [-2.076, 4.158, 5.919], [-6.232, 10.387, 7.489], [-6.259, 14.549, 7.532], [2.061, 6.229, 7.51], [-6.225, 6.231, 7.517], [2.096, 2.079, 7.531], [-2.06, 6.231, 7.531], [-8.304, 10.411, 9.09], [-0.004, 2.07, 9.089], [-4.17, 10.364, 9.092], [0.012, 6.238, 9.136], [-4.151, 6.237, 9.112], [-8.31, 14.553, 9.173], [-8.294, 8.312, 10.392], [-8.389, 12.442, 10.51], [0.004, 0.058, 10.523], [-4.08, 8.302, 10.491], [-0.01, 4.122, 10.462], [-4.139, 4.178, 10.505], [-6.199, 12.569, 11.827], [2.052, 4.095, 11.841], [-6.253, 8.215, 11.774], [-2.045, 8.301, 11.89], [-10.405, 12.47, 11.946], [-2.051, 4.233, 11.84], [-6.76, 14.587, 13.458], [1.76, 6.247, 13.181], [-6.305, 10.367, 13.186], [-9.918, 14.539, 13.413], [-6.105, 6.178, 13.465], [-2.097, 6.251, 13.482], [-8.386, 8.198, 13.919], [-8.6, 16.054, 15.553], [0.994, 4.349, 15.358], [-8.141, 13.014, 15.476], [-4.106, 6.406, 15.502], [-4.568, 9.431, 15.35], [0.288, 7.568, 15.26], [-1.12, 2.365, 15.963], [-2.129, 8.454, 16.608], [-7.51, 10.207, 15.912], [-10.182, 11.018, 16.636], [-1.548, 5.322, 16.441], [-5.469, 12.145, 16.867], [-6.722, 7.298, 16.341], [-10.801, 13.979, 16.423], [1.43, 3.01, 19.067], [3.531, 5.06, 18.62], [0.764, 5.885, 18.338], [-1.899, 6.853, 19.313], [-1.332, 3.83, 19.327], [0.235, 8.989, 18.262], [-2.395, 9.878, 19.356], [-5.171, 10.57, 19.764], [-4.509, 7.936, 18.351], [-7.312, 8.58, 18.88], [-5.874, 13.641, 19.557], [-8.405, 14.47, 18.35], [-7.848, 11.538, 18.761], [-10.468, 12.527, 19.631]]}}, {"contact_face": "(10-10)", "contact_strains_percent": [1.7, -0.9], "area_angstrom2": 69.0, "formula": "As32Cd43Ga16In14", "electron_barrier_eV": 0.25, "hole_barrier_eV": 0.27, "interface_energy_J_per_m2": 0.67, "rough_electron_barriers_at_the_semiconductors_upper_and_lower_faces_from_the_field_in_its_middle_eV": [0.4, 0.1], "k_mesh": [4, 4, 1], "largest_force_eV_per_angstrom": 0.052, "relaxation_settled": true, "thickest_mixed_layer_angstrom": 2.4, "contact_atoms": 43, "contact_atoms_over_3.6_angstrom_from_the_semiconductors": 31, "structure_from_the_learned_potential": {"lattice_angstrom": [[8.308, 0.0, 0.0], [0.0, 8.308, 0.0], [0.167, 4.794, 37.523]], "species": ["Cd", "Cd", "Cd", "Cd", "Cd", "Cd", "Cd", "Cd", "Cd", "In", "In", "As", "As", "As", "As", "Cd", "Cd", "Ga", "Ga", "Ga", "Ga", "As", "As", "As", "As", "In", "In", "In", "In", "As", "As", "As", "As", "Ga", "Ga", "Ga", "Ga", "As", "As", "As", "As", "In", "In", "In", "In", "As", "As", "As", "As", "Ga", "Ga", "Ga", "Ga", "As", "As", "As", "As", "In", "In", "In", "In", "As", "As", "As", "As", "Ga", "Ga", "Ga", "Ga", "As", "As", "As", "As", "Cd", "Cd", "Cd", "Cd", "Cd", "Cd", "Cd", "Cd", "Cd", "Cd", "Cd", "Cd", "Cd", "Cd", "Cd", "Cd", "Cd", "Cd", "Cd", "Cd", "Cd", "Cd", "Cd", "Cd", "Cd", "Cd", "Cd", "Cd", "Cd", "Cd", "Cd", "Cd"], "cartesian_positions_angstrom": [[4.268, 4.499, -14.557], [1.788, 6.294, -14.315], [5.888, 2.036, -13.619], [8.312, 0.426, -14.28], [1.682, 8.047, -11.892], [6.714, 7.885, -11.816], [8.314, 5.32, -11.388], [5.62, 4.368, -11.802], [2.567, 4.242, -12.109], [2.065, 2.054, -10.338], [6.258, 1.991, -10.333], [4.059, 6.573, -11.379], [8.313, 6.215, -8.709], [4.157, 2.061, -8.702], [0.01, 2.126, -8.674], [2.743, 5.939, -8.992], [5.598, 6.651, -9.014], [0.072, 0.041, -7.318], [8.242, 4.17, -7.264], [4.244, 0.025, -7.316], [4.069, 4.144, -7.372], [6.304, 8.318, -5.917], [6.137, 4.171, -5.953], [2.158, -0.017, -5.957], [2.031, 4.144, -5.914], [6.231, 6.231, -4.323], [6.231, 2.077, -4.323], [2.077, 6.231, -4.323], [2.077, 2.077, -4.323], [0.0, 6.231, -2.726], [8.308, 2.077, -2.726], [4.154, 6.231, -2.726], [4.154, 2.077, -2.726], [0.0, 0.0, -1.363], [8.308, 4.154, -1.363], [4.154, 0.0, -1.363], [4.154, 4.154, -1.363], [6.231, 8.308, 0.0], [6.231, 4.154, 0.0], [2.077, 0.0, 0.0], [2.077, 4.154, 0.0], [6.231, 6.231, 1.597], [6.231, 2.077, 1.597], [2.077, 6.231, 1.597], [2.077, 2.077, 1.597], [0.0, 6.231, 3.195], [8.308, 2.077, 3.195], [4.154, 6.231, 3.195], [4.154, 2.077, 3.195], [0.0, 0.0, 4.557], [8.308, 4.154, 4.557], [4.154, 0.0, 4.557], [4.154, 4.154, 4.557], [6.231, 8.3, 5.919], [6.231, 4.152, 5.921], [2.078, -0.004, 5.92], [2.078, 4.148, 5.92], [2.073, 6.225, 7.524], [6.23, 2.07, 7.522], [6.229, 6.227, 7.529], [2.073, 2.072, 7.527], [8.309, 6.225, 9.125], [4.155, 2.068, 9.119], [4.149, 6.225, 9.123], [8.303, 2.068, 9.123], [8.309, 8.3, 10.497], [4.155, 4.143, 10.49], [8.304, 4.145, 10.49], [4.151, 8.302, 10.496], [6.231, -0.017, 11.864], [2.076, 4.133, 11.855], [2.074, -0.003, 11.874], [6.228, 4.144, 11.865], [6.249, 2.065, 13.388], [2.114, 6.21, 13.377], [2.091, 2.071, 13.41], [6.227, 6.211, 13.4], [6.813, 8.184, 15.52], [2.66, 4.028, 15.556], [4.282, 1.501, 15.575], [0.132, 5.648, 15.561], [8.21, 2.627, 15.53], [4.062, 6.781, 15.51], [5.688, 4.243, 15.625], [1.513, 0.086, 15.576], [8.226, 7.248, 18.192], [6.177, 1.062, 18.168], [2.025, 5.218, 18.201], [4.058, 3.083, 18.195], [1.007, 1.967, 18.196], [7.328, 4.119, 18.153], [3.141, 8.236, 18.076], [5.212, 6.112, 18.179], [7.624, 8.738, 20.81], [5.709, 2.674, 20.696], [1.512, 6.758, 20.774], [3.512, 4.614, 20.801], [8.768, 3.562, 20.724], [6.718, 5.673, 20.833], [2.545, 1.422, 20.649], [4.607, 7.612, 20.643], [7.186, 2.281, 23.327], [4.781, 4.108, 23.44], [8.875, 8.157, 23.469], [3.089, 6.518, 23.464]]}, "structure_relaxed_in_r2scan": {"lattice_angstrom": [[8.308, 0.0, 0.0], [0.0, 8.308, 0.0], [-0.074, 4.45, 37.871]], "species": ["Cd", "Cd", "Cd", "Cd", "Cd", "Cd", "Cd", "Cd", "Cd", "In", "In", "As", "As", "As", "As", "Cd", "Cd", "Ga", "Ga", "Ga", "Ga", "As", "As", "As", "As", "In", "In", "In", "In", "As", "As", "As", "As", "Ga", "Ga", "Ga", "Ga", "As", "As", "As", "As", "In", "In", "In", "In", "As", "As", "As", "As", "Ga", "Ga", "Ga", "Ga", "As", "As", "As", "As", "In", "In", "In", "In", "As", "As", "As", "As", "Ga", "Ga", "Ga", "Ga", "As", "As", "As", "As", "Cd", "Cd", "Cd", "Cd", "Cd", "Cd", "Cd", "Cd", "Cd", "Cd", "Cd", "Cd", "Cd", "Cd", "Cd", "Cd", "Cd", "Cd", "Cd", "Cd", "Cd", "Cd", "Cd", "Cd", "Cd", "Cd", "Cd", "Cd", "Cd", "Cd", "Cd", "Cd"], "cartesian_positions_angstrom": [[4.133, 4.563, -14.617], [1.728, 6.324, -14.445], [5.928, 2.179, -14.108], [8.293, 0.397, -14.281], [2.116, 8.153, -12.106], [6.275, 7.984, -12.027], [8.23, 5.585, -11.413], [5.69, 4.208, -11.977], [2.388, 4.171, -12.205], [2.054, 2.051, -10.352], [6.266, 1.972, -10.336], [4.012, 6.299, -11.373], [8.358, 6.223, -8.727], [4.151, 2.083, -8.729], [0.008, 2.092, -8.678], [2.809, 5.873, -8.97], [5.666, 6.903, -9.199], [0.092, 0.026, -7.31], [8.218, 4.165, -7.304], [4.277, 0.053, -7.341], [4.026, 4.096, -7.328], [6.319, 8.319, -5.914], [6.127, 4.168, -5.961], [2.18, -0.016, -5.959], [1.986, 4.136, -5.904], [6.231, 6.231, -4.323], [6.231, 2.077, -4.323], [2.077, 6.231, -4.323], [2.077, 2.077, -4.323], [0.0, 6.231, -2.726], [8.308, 2.077, -2.726], [4.154, 6.231, -2.726], [4.154, 2.077, -2.726], [0.0, 0.0, -1.363], [8.308, 4.154, -1.363], [4.154, 0.0, -1.363], [4.154, 4.154, -1.363], [6.231, 8.308, 0.0], [6.231, 4.154, 0.0], [2.077, 0.0, 0.0], [2.077, 4.154, 0.0], [6.231, 6.231, 1.597], [6.231, 2.077, 1.597], [2.077, 6.231, 1.597], [2.077, 2.077, 1.597], [0.0, 6.231, 3.195], [8.308, 2.077, 3.195], [4.154, 6.231, 3.195], [4.154, 2.077, 3.195], [0.0, 0.0, 4.557], [8.308, 4.154, 4.557], [4.154, 0.0, 4.557], [4.154, 4.154, 4.557], [6.233, 8.315, 5.919], [6.232, 4.166, 5.921], [2.078, 0.009, 5.922], [2.079, 4.166, 5.921], [2.086, 6.243, 7.528], [6.238, 2.086, 7.519], [6.242, 6.244, 7.528], [2.089, 2.09, 7.524], [8.32, 6.253, 9.125], [4.168, 2.1, 9.118], [4.165, 6.26, 9.122], [8.316, 2.101, 9.11], [8.317, 8.341, 10.486], [4.165, 4.183, 10.485], [8.31, 4.172, 10.491], [4.158, 8.338, 10.498], [6.249, 0.062, 11.85], [2.091, 4.185, 11.837], [2.079, 0.052, 11.858], [6.238, 4.184, 11.859], [6.295, 2.128, 13.414], [2.184, 6.269, 13.353], [2.212, 2.131, 13.386], [6.365, 6.282, 13.347], [6.926, 8.291, 15.418], [2.79, 4.153, 15.417], [4.346, 1.603, 15.629], [0.204, 5.734, 15.568], [8.291, 2.724, 15.602], [4.137, 6.898, 15.495], [5.77, 4.358, 15.504], [1.601, 0.202, 15.485], [8.266, 7.271, 18.212], [6.118, 0.955, 18.238], [1.946, 5.114, 18.214], [4.088, 3.087, 18.218], [0.927, 1.966, 18.336], [7.217, 4.076, 18.25], [3.064, 8.22, 18.162], [5.164, 6.119, 18.265], [7.679, 8.766, 20.823], [5.611, 2.507, 20.83], [1.457, 6.665, 20.823], [3.525, 4.593, 20.731], [8.713, 3.54, 20.872], [6.698, 5.66, 20.91], [2.579, 1.493, 20.727], [4.588, 7.652, 20.73], [6.967, 1.908, 23.561], [4.648, 3.82, 23.377], [8.743, 7.869, 23.45], [2.854, 6.145, 23.468]]}}, {"contact_face": "(0001)", "contact_strains_percent": [-2.9, -6.6], "area_angstrom2": 103.5, "formula": "As47Cd88Ga24In21", "electron_barrier_eV": 0.16, "hole_barrier_eV": 0.36, "interface_energy_J_per_m2": 0.49, "rough_electron_barriers_at_the_semiconductors_upper_and_lower_faces_from_the_field_in_its_middle_eV": [0.34, -0.02], "k_mesh": [4, 2, 1], "largest_force_eV_per_angstrom": 0.068, "relaxation_settled": true, "thickest_mixed_layer_angstrom": 1.0, "contact_atoms": 88, "contact_atoms_over_3.6_angstrom_from_the_semiconductors": 68, "structure_from_the_learned_potential": {"lattice_angstrom": [[-8.308, 0.0, 0.0], [-4.154, -12.462, 0.0], [1.412, -0.198, 42.244]], "species": ["Cd", "Cd", "Cd", "Cd", "Cd", "Cd", "Cd", "Cd", "Cd", "Cd", "Cd", "Cd", "Cd", "Cd", "Cd", "Cd", "Cd", "Cd", "Cd", "Cd", "Cd", "Cd", "Cd", "Cd", "Cd", "Cd", "As", "As", "As", "As", "As", "Cd", "Cd", "In", "In", "In", "Ga", "Ga", "Ga", "Ga", "Ga", "Ga", "As", "As", "As", "As", "As", "As", "In", "In", "In", "In", "In", "In", "As", "As", "As", "As", "As", "As", "Ga", "Ga", "Ga", "Ga", "Ga", "Ga", "As", "As", "As", "As", "As", "As", "In", "In", "In", "In", "In", "In", "As", "As", "As", "As", "As", "As", "Ga", "Ga", "Ga", "Ga", "Ga", "Ga", "As", "As", "As", "As", "As", "As", "In", "In", "In", "In", "In", "In", "As", "As", "As", "As", "As", "As", "Ga", "Ga", "Ga", "Ga", "Ga", "Ga", "As", "As", "As", "As", "As", "As", "Cd", "Cd", "Cd", "Cd", "Cd", "Cd", "Cd", "Cd", "Cd", "Cd", "Cd", "Cd", "Cd", "Cd", "Cd", "Cd", "Cd", "Cd", "Cd", "Cd", "Cd", "Cd", "Cd", "Cd", "Cd", "Cd", "Cd", "Cd", "Cd", "Cd", "Cd", "Cd", "Cd", "Cd", "Cd", "Cd", "Cd", "Cd", "Cd", "Cd", "Cd", "Cd", "Cd", "Cd", "Cd", "Cd", "Cd", "Cd", "Cd", "Cd", "Cd", "Cd", "Cd", "Cd", "Cd", "Cd", "Cd", "Cd", "Cd", "Cd"], "cartesian_positions_angstrom": [[0.741, 1.184, -14.514], [-9.232, -6.606, -14.568], [-6.394, -10.543, -14.841], [-4.317, -2.716, -15.164], [-1.347, -3.73, -14.59], [-7.216, -1.62, -14.84], [-6.44, -7.632, -15.306], [-1.993, -0.909, -14.691], [-3.962, -5.61, -14.91], [-9.115, -9.512, -14.494], [-4.79, 0.171, -15.411], [-3.65, -8.404, -14.084], [-6.828, -4.592, -15.36], [-1.783, 0.653, -12.063], [-1.11, -2.195, -12.102], [-3.649, -4.002, -12.329], [-8.85, -10.943, -11.44], [-6.366, -3.01, -12.462], [-9.374, -5.181, -11.931], [-11.664, -9.882, -11.478], [-6.098, -5.995, -12.747], [-3.456, -6.823, -11.358], [-4.12, -1.279, -11.512], [-9.196, -8.084, -11.833], [-6.363, -8.869, -12.358], [-7.077, -0.286, -11.708], [-7.245, -4.71, -10.442], [-3.77, -6.258, -8.648], [-3.791, -10.287, -8.713], [-4.231, -2.06, -8.72], [-8.6, -10.531, -8.667], [-1.574, -1.283, -9.383], [-6.169, -7.093, -9.838], [-7.014, -2.166, -9.126], [-6.226, -9.974, -9.583], [-9.249, -6.234, -8.759], [-8.288, -8.446, -7.378], [-8.305, -4.035, -7.378], [-4.017, -8.303, -7.236], [-4.116, -4.137, -7.327], [-4.216, -0.05, -7.262], [-0.026, 0.116, -7.381], [-10.286, -8.311, -5.866], [-2.052, -4.116, -5.934], [-6.195, -8.306, -5.982], [-6.228, -4.176, -5.977], [-6.305, -0.022, -5.924], [-2.094, -0.003, -5.945], [-10.385, -10.385, -4.323], [-2.077, -6.231, -4.323], [-6.231, -10.385, -4.323], [-6.231, -6.231, -4.323], [-6.231, -2.077, -4.323], [-2.077, -2.077, -4.323], [-8.308, -10.385, -2.726], [-8.308, -6.231, -2.726], [-4.154, -10.385, -2.726], [-4.154, -6.231, -2.726], [-4.154, -2.077, -2.726], [-8.308, -2.077, -2.726], [-8.308, -8.308, -1.363], [-8.308, -4.154, -1.363], [-4.154, -8.308, -1.363], [-4.154, -4.154, -1.363], [-4.154, 0.0, -1.363], [0.0, 0.0, -1.363], [-10.385, -8.308, 0.0], [-2.077, -4.154, 0.0], [-6.231, -8.308, 0.0], [-6.231, -4.154, 0.0], [-6.231, 0.0, 0.0], [-2.077, 0.0, 0.0], [-10.385, -10.385, 1.597], [-2.077, -6.231, 1.597], [-6.231, -10.385, 1.597], [-6.231, -6.231, 1.597], [-6.231, -2.077, 1.597], [-2.077, -2.077, 1.597], [-8.308, -10.385, 3.195], [-8.308, -6.231, 3.195], [-4.154, -10.385, 3.195], [-4.154, -6.231, 3.195], [-4.154, -2.077, 3.195], [-8.308, -2.077, 3.195], [-8.308, -8.308, 4.557], [-8.308, -4.154, 4.557], [-4.154, -8.308, 4.557], [-4.154, -4.154, 4.557], [-4.154, 0.0, 4.557], [0.0, 0.0, 4.557], [-10.384, -8.314, 5.919], [-2.076, -4.157, 5.919], [-6.231, -8.312, 5.921], [-6.231, -4.161, 5.92], [-6.229, -0.007, 5.92], [-2.078, 0.002, 5.921], [-10.391, -10.391, 7.52], [-2.081, -2.078, 7.524], [-6.233, -10.387, 7.529], [-2.085, -6.235, 7.523], [-6.233, -2.085, 7.528], [-6.236, -6.236, 7.527], [-4.152, -10.395, 9.123], [-8.313, -2.089, 9.125], [-8.317, -6.245, 9.121], [-8.316, -10.392, 9.119], [-4.154, -2.075, 9.128], [-4.158, -6.231, 9.124], [-4.152, -8.314, 10.484], [-8.312, -4.169, 10.494], [-8.296, -0.014, 10.492], [-8.317, -8.32, 10.495], [-4.148, -0.001, 10.502], [-4.151, -4.155, 10.5], [-6.231, -8.324, 11.848], [-6.24, -4.151, 11.868], [-2.063, -0.007, 11.864], [-10.381, -12.462, 11.875], [-10.396, -8.309, 11.87], [-2.074, -4.168, 11.877], [-6.185, -6.253, 13.366], [-6.236, -2.065, 13.406], [-6.197, -10.386, 13.384], [-2.138, -2.078, 13.392], [-10.48, -10.379, 13.396], [-2.154, -6.244, 13.412], [-5.678, -8.395, 15.564], [-4.089, -2.634, 15.504], [-8.282, -6.757, 15.565], [-4.286, -5.692, 15.528], [-5.632, -0.046, 15.578], [-6.884, -4.074, 15.448], [-6.779, -12.335, 15.527], [-8.409, -1.522, 15.692], [-8.369, -9.743, 15.492], [-4.064, -11.011, 15.539], [-10.933, -8.28, 15.608], [-1.569, -4.232, 15.597], [-2.396, -1.328, 18.092], [-6.316, -5.222, 18.103], [-7.253, -8.189, 18.228], [-8.193, -11.254, 18.105], [-11.135, -11.963, 18.22], [-4.206, -7.431, 18.077], [-5.432, -2.123, 18.054], [-5.281, -10.494, 18.129], [-3.386, -4.369, 18.053], [-10.126, -8.988, 18.585], [-8.353, -3.079, 18.33], [-9.276, -6.033, 18.581], [-9.495, -11.234, 20.835], [-3.922, -11.514, 21.761], [-6.606, -1.403, 20.611], [-6.617, -11.406, 20.694], [-1.042, -1.465, 20.75], [-7.862, -3.683, 22.031], [-3.846, -1.522, 21.08], [-2.154, -4.118, 20.742], [-9.281, -6.375, 22.313], [-5.162, -4.01, 20.811], [-3.561, -6.555, 20.894], [-10.737, -9.009, 22.255], [-6.724, -6.386, 20.815], [-5.053, -8.95, 20.66], [-7.963, -8.855, 21.508], [-8.766, -10.276, 24.896], [-3.368, -10.11, 25.084], [-10.348, -12.607, 23.813], [-6.045, -10.088, 23.603], [-4.855, -12.554, 24.713], [-7.491, -2.542, 25.022], [-7.498, -12.551, 23.588], [-1.846, -2.642, 23.648], [-8.728, -5.138, 25.024], [-4.663, -2.574, 24.453], [-3.252, -5.102, 24.299], [-1.883, -7.671, 25.133], [-6.057, -5.147, 23.708], [-4.583, -7.619, 23.695], [-7.245, -7.734, 24.838]]}, "structure_relaxed_in_r2scan": {"lattice_angstrom": [[-8.308, 0.0, 0.0], [-4.154, -12.462, 0.0], [1.513, -0.214, 42.475]], "species": ["Cd", "Cd", "Cd", "Cd", "Cd", "Cd", "Cd", "Cd", "Cd", "Cd", "Cd", "Cd", "Cd", "Cd", "Cd", "Cd", "Cd", "Cd", "Cd", "Cd", "Cd", "Cd", "Cd", "Cd", "Cd", "Cd", "As", "As", "As", "As", "As", "Cd", "Cd", "In", "In", "In", "Ga", "Ga", "Ga", "Ga", "Ga", "Ga", "As", "As", "As", "As", "As", "As", "In", "In", "In", "In", "In", "In", "As", "As", "As", "As", "As", "As", "Ga", "Ga", "Ga", "Ga", "Ga", "Ga", "As", "As", "As", "As", "As", "As", "In", "In", "In", "In", "In", "In", "As", "As", "As", "As", "As", "As", "Ga", "Ga", "Ga", "Ga", "Ga", "Ga", "As", "As", "As", "As", "As", "As", "In", "In", "In", "In", "In", "In", "As", "As", "As", "As", "As", "As", "Ga", "Ga", "Ga", "Ga", "Ga", "Ga", "As", "As", "As", "As", "As", "As", "Cd", "Cd", "Cd", "Cd", "Cd", "Cd", "Cd", "Cd", "Cd", "Cd", "Cd", "Cd", "Cd", "Cd", "Cd", "Cd", "Cd", "Cd", "Cd", "Cd", "Cd", "Cd", "Cd", "Cd", "Cd", "Cd", "Cd", "Cd", "Cd", "Cd", "Cd", "Cd", "Cd", "Cd", "Cd", "Cd", "Cd", "Cd", "Cd", "Cd", "Cd", "Cd", "Cd", "Cd", "Cd", "Cd", "Cd", "Cd", "Cd", "Cd", "Cd", "Cd", "Cd", "Cd", "Cd", "Cd", "Cd", "Cd", "Cd", "Cd"], "cartesian_positions_angstrom": [[0.816, 1.243, -14.874], [-9.263, -6.56, -14.644], [-6.319, -10.518, -14.947], [-4.35, -2.679, -15.079], [-1.438, -3.726, -14.782], [-7.224, -1.619, -14.957], [-6.507, -7.594, -15.291], [-1.913, -0.884, -14.839], [-3.945, -5.599, -15.038], [-9.111, -9.469, -14.69], [-4.69, 0.192, -15.482], [-3.687, -8.413, -14.18], [-6.862, -4.574, -15.396], [-1.841, 0.645, -12.185], [-1.096, -2.217, -12.215], [-3.605, -3.995, -12.338], [-8.891, -10.948, -11.466], [-6.302, -2.924, -12.5], [-9.358, -5.189, -12.0], [-11.711, -9.867, -11.459], [-5.975, -5.971, -12.815], [-3.464, -6.836, -11.434], [-4.093, -1.288, -11.358], [-9.212, -8.115, -11.904], [-6.379, -8.882, -12.367], [-7.098, -0.198, -12.04], [-7.164, -4.697, -10.585], [-3.742, -6.258, -8.702], [-3.718, -10.237, -8.677], [-4.379, -2.057, -8.71], [-8.621, -10.523, -8.696], [-1.33, -0.857, -9.607], [-6.169, -7.156, -9.869], [-7.087, -2.428, -8.868], [-6.185, -10.143, -9.632], [-9.194, -6.341, -8.931], [-8.288, -8.465, -7.371], [-8.369, -4.301, -7.295], [-4.011, -8.249, -7.239], [-4.134, -4.163, -7.379], [-4.218, -0.054, -7.271], [-0.018, 0.171, -7.358], [-10.281, -8.303, -5.865], [-2.106, -4.121, -5.918], [-6.194, -8.301, -5.983], [-6.233, -4.194, -5.965], [-6.295, -0.018, -5.914], [-2.089, 0.0, -5.952], [-10.385, -10.385, -4.323], [-2.077, -6.231, -4.323], [-6.231, -10.385, -4.323], [-6.231, -6.231, -4.323], [-6.231, -2.077, -4.323], [-2.077, -2.077, -4.323], [-8.308, -10.385, -2.726], [-8.308, -6.231, -2.726], [-4.154, -10.385, -2.726], [-4.154, -6.231, -2.726], [-4.154, -2.077, -2.726], [-8.308, -2.077, -2.726], [-8.308, -8.308, -1.363], [-8.308, -4.154, -1.363], [-4.154, -8.308, -1.363], [-4.154, -4.154, -1.363], [-4.154, 0.0, -1.363], [0.0, 0.0, -1.363], [-10.385, -8.308, 0.0], [-2.077, -4.154, 0.0], [-6.231, -8.308, 0.0], [-6.231, -4.154, 0.0], [-6.231, 0.0, 0.0], [-2.077, 0.0, 0.0], [-10.385, -10.385, 1.597], [-2.077, -6.231, 1.597], [-6.231, -10.385, 1.597], [-6.231, -6.231, 1.597], [-6.231, -2.077, 1.597], [-2.077, -2.077, 1.597], [-8.308, -10.385, 3.195], [-8.308, -6.231, 3.195], [-4.154, -10.385, 3.195], [-4.154, -6.231, 3.195], [-4.154, -2.077, 3.195], [-8.308, -2.077, 3.195], [-8.308, -8.308, 4.557], [-8.308, -4.154, 4.557], [-4.154, -8.308, 4.557], [-4.154, -4.154, 4.557], [-4.154, 0.0, 4.557], [0.0, 0.0, 4.557], [-10.388, -8.316, 5.916], [-2.079, -4.162, 5.915], [-6.233, -8.32, 5.916], [-6.234, -4.165, 5.917], [-6.234, -0.018, 5.916], [-2.081, -0.012, 5.918], [-10.398, -10.401, 7.509], [-2.096, -2.091, 7.524], [-6.25, -10.399, 7.52], [-2.088, -6.239, 7.519], [-6.254, -2.094, 7.527], [-6.24, -6.245, 7.518], [-4.167, -10.413, 9.096], [-8.334, -2.111, 9.122], [-8.32, -6.261, 9.107], [-8.332, -10.41, 9.11], [-4.176, -2.1, 9.116], [-4.166, -6.246, 9.111], [-4.156, -8.339, 10.456], [-8.322, -4.199, 10.486], [-8.329, -0.024, 10.473], [-8.321, -8.336, 10.479], [-4.186, -0.023, 10.48], [-4.178, -4.173, 10.493], [-6.229, -8.336, 11.802], [-6.258, -4.188, 11.858], [-2.108, -0.024, 11.828], [-10.42, -12.491, 11.838], [-10.405, -8.36, 11.836], [-2.095, -4.23, 11.842], [-6.221, -6.293, 13.369], [-6.372, -2.092, 13.372], [-6.229, -10.39, 13.341], [-2.095, -2.129, 13.322], [-10.501, -10.429, 13.388], [-2.241, -6.31, 13.385], [-5.763, -8.454, 15.508], [-4.121, -2.711, 15.44], [-8.324, -6.855, 15.506], [-4.365, -5.754, 15.606], [-5.703, -0.157, 15.507], [-6.94, -4.114, 15.381], [-6.894, -12.424, 15.301], [-8.503, -1.578, 15.598], [-8.466, -9.848, 15.504], [-4.151, -11.042, 15.525], [-11.068, -8.31, 15.528], [-1.587, -4.316, 15.406], [-1.866, -0.795, 18.088], [-6.151, -5.053, 18.022], [-7.167, -8.131, 18.221], [-8.145, -11.257, 18.128], [-11.182, -12.136, 18.138], [-4.051, -7.22, 18.318], [-5.051, -1.881, 18.164], [-5.022, -10.202, 18.237], [-3.112, -4.092, 18.007], [-10.084, -9.012, 18.352], [-8.247, -2.978, 18.291], [-9.188, -5.962, 18.501], [-9.536, -11.128, 20.764], [-3.918, -11.448, 21.815], [-6.604, -1.325, 20.648], [-6.649, -11.401, 20.739], [-1.078, -1.479, 20.911], [-7.815, -3.702, 22.004], [-3.885, -1.515, 21.441], [-2.189, -4.128, 20.776], [-9.311, -6.335, 22.297], [-5.173, -3.912, 20.579], [-3.832, -6.363, 21.39], [-10.779, -8.908, 22.213], [-6.833, -6.319, 20.708], [-5.123, -8.828, 20.769], [-7.945, -8.842, 21.66], [-8.752, -10.232, 24.822], [-3.323, -10.128, 25.08], [-10.295, -12.637, 23.822], [-6.024, -10.103, 23.648], [-4.765, -12.567, 24.788], [-7.416, -2.56, 25.072], [-7.438, -12.6, 23.856], [-1.778, -2.697, 23.721], [-8.626, -5.161, 25.002], [-4.594, -2.632, 24.68], [-3.199, -5.121, 24.497], [-1.834, -7.673, 25.223], [-5.984, -5.126, 23.684], [-4.547, -7.655, 23.974], [-7.196, -7.735, 25.019]]}}], "notes_on_the_results": {"notes": ["at electron barriers under 0.17 eV the Fermi level is inside r²SCAN's own conduction band, whose electrons may hold the barrier up", "in 1 of its 4 cells the two crystals have mixed, so the interface isn't abrupt: the barrier there is that of the mixed layer found, and not of the contact's own crystal and face, and the interface energy includes the heat of that reaction, as far as this thin cell and short search let it go", "the search could add or remove atoms at the chemical potentials given, as if from a reservoir, and the interface energy includes what that gained; had the two crystals been their only source, with pure elements left over or the alloy's proportions shifted, the same cells would give 0.64 J/m², or less if those elements reacted in turn", "in cells 1, 2, 3 and 4 the thin contact has sheared, changed its structure or lost its order, as most atoms in its middle have left its crystal's sites, and the interface energy includes what that gained", "along (001) this ordered alloy is a stack of pure planes, and the search tried only three of each face's four endings, so which parent compound's layer meets the contact, and a surplus of up to a plane, may come from that limit or from only a slight preference", "the calculated gap is 0.2 to 0.4 eV narrower than the measured one"]}, "run_times": ["structure search with the learned potential PET-MAD, 4 runs (105 to 180 atoms): 498 to 1,407 s each on 16 vCPUs (AMD EPYC, Intel Xeon).", "r²SCAN relaxation in our DFT code, 3 runs (105 to 154 atoms): 253 to 733 s each on 16 vCPUs (AMD EPYC).", "r²SCAN single point in our DFT code (144 atoms): 380 s on 60 vCPUs (AMD EPYC).", "r²SCAN single point in our DFT code, 2 runs (154 to 180 atoms): 125 to 226 s each on 60 vCPUs (AMD EPYC).", "r²SCAN single point in our DFT code (105 atoms): 267 s on 16 vCPUs (Intel Xeon).", "r²SCAN relaxation in our DFT code (180 atoms): 495 s on 60 vCPUs (AMD EPYC)."]}